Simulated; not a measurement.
{"formula": "Ni2P3O10", "space_group": "P2_1/m", "property": "band gap and magnetic moments under pressure", "method": {"name": "r²SCAN+U (U = 2.4 eV on Ni), from cells of slightly less and more volume with the shape and atoms relaxed, at 0 K", "program": "dft", "known_error": "In our tests of r²SCAN on nine mostly stiff crystals without moments, the gap's dE/d ln V was on average 1.0 eV from the measured one and its dE/dP 7 meV per GPa, though a soft crystal's error per GPa can be many times that, and those tests say nothing of a magnet's slopes."}, "notes": ["The remaining notes are on the crystal's structure and ground state.", "In our tests on oxides of divalent Mn or Ni, the gap in r²SCAN with a U was mostly too narrow, by up to 1.8 eV.", "r²SCAN+U can choose the wrong magnetic order, or give one to a crystal that really has none."], "caution": "Some of these results are doubtful; see the notes after them.", "values": {"gap_slope_with_pressure_meV_per_GPa": -10.4, "gap_slope_with_log_volume_eV": 1.04, "least_direct_gap_slope_with_log_volume_eV": 0.99, "log_moment_slope_with_log_volume": 0.39, "hydrostatic_bulk_modulus_GPa": 100.0}, "structure": {"cell": {"a": 4.631, "b": 8.304, "c": 8.91, "beta": 98.31}, "sites": [["Ni", "4f", 0.0475, 0.0675, 0.3385], ["P", "2e", 0.3406, 0.25, 0.8132], ["P", "2e", 0.4865, 0.25, 0.1462], ["P", "2e", 0.6081, 0.25, 0.537], ["O", "2e", 0.2959, 0.25, 0.4546], ["O", "2e", 0.5392, 0.25, 0.9749], ["O", "2e", 0.6009, 0.25, 0.7143], ["O", "2e", 0.7924, 0.25, 0.2351], ["O", "4f", 0.1794, 0.0951, 0.7921], ["O", "4f", 0.2287, 0.5959, 0.4927], ["O", "4f", 0.3074, 0.1024, 0.1757]], "relaxed_in": "r²SCAN+U (U = 2.4 eV on Ni)", "starting_structure": "a calculated one from the Materials Project"}, "ground_state": {"method": "r²SCAN+U", "program": "dft", "energy_above_hull_meV_per_atom": 66, "band_gap_eV": 0.25, "magnetic_order": "antiferromagnetic"}, "notes_on_the_results": {"notes": ["With 1% less and more volume (steps of 0.01 in ln V), and the shape and atoms relaxed, in the same magnetic order, the pressure changes by +1.02 and −0.98 GPa, which is a bulk modulus of 100 GPa. Each 1% of volume changes a by 0.40%, b by 0.39% and c by 0.24%, and the angles too.", "The r²SCAN+U gap changes by −11 meV when squeezed and by +10 meV when stretched, so dE/d ln V is 1.04 eV and dE/dP is −10.4 meV per GPa.", "The least direct gap changes by −10 meV when squeezed and by +10 meV when stretched, so its dE/d ln V is 0.99 eV and its dE/dP is −10.0 meV per GPa.", "The integral of the spin density's size, which is 0.32 μB per atom, changes by −0.39% when squeezed and by +0.38% when stretched, so d ln m/d ln V is 0.39.", "A slope of under 1 eV in the volume is within the method's error, so even its sign is unsure."]}, "run_times": {"this_property": ["r²SCAN+U relaxation in a fixed cell, 7 runs (60 atoms, 64 k-points, spin-polarised): from 85 s (1 step) to 6.1 min (7 steps) on 16 vCPUs (AMD EPYC), summing to 26 min.", "r²SCAN+U single point with band energies, 3 runs (60 atoms, 64 k-points, bands at 86 k-points, spin-polarised): 89 s to 2.4 min each on 16 vCPUs (AMD EPYC), summing to 6.1 min.", "Together these used 8.6 vCPU-hours."]}}